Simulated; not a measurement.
{"property": "formation energy and charge levels of a defect in a 2D semiconductor or insulator", "host": "monolayer GaS (GaSe type)", "formula": "GaS", "defect": "Ni on a site of S", "symbol": "Ni_S", "series": ["Atoms on a site of S, in monolayer GaS, with what is put in changing", "Monolayers with Ni on the site of an anion, with the host changing"], "method": "Plane-wave PAW DFT in our DFT code, on a free-standing monolayer that repeats only in its plane, with no symmetry and no vibrations. r²SCAN+rVV10 made 68 rough relaxations in a cell of 48 sites at one k-point, from different sites, remade bonds, random moves and net spins, and from the lowest neutral shapes among 120 relaxations in a learned potential. The search had no starts from the learned potential PET-MAD. In 3,051 other cases its starts gave a neutral form over 0.1 eV (4% of a typical gap) below the other first starts' in 1.0%, and such a form of another defect in 2.4%. That test covered only neutral states. r²SCAN+rVV10 relaxed the lowest few at each charge in the main cell of 144 sites at Γ, and HSE06, which has no dispersion here, relaxed the lowest few of those, and each charge's shape at the next. r²SCAN+rVV10 also tried HSE06's lowest. rev-vdW-DF2 relaxed only r²SCAN+rVV10's lowest, or failing that HSE06's. Each of these three functionals has its own lattice, which is held. Forces were brought under 0.025 eV/Å. The charges from −2 to +2 were tried. The screened hybrid is a single point on HSE06's structure. It is r²SCAN with a share of exact exchange that follows the sheet's calculated screening, from 15% at short range to 100% at long range. Spin–orbit coupling is only in the values that name it, which are single points with any moment along the normal. Each listed charge's lowest state in the main cell was tested by our DFT code's search for lower electronic states. A charged cell is corrected to a lone defect by our own form of the dielectric-slab correction (after Komsa and others, Phys. Rev. X 4, 031044), with r²SCAN+rVV10's static polarisabilities and the far atoms' potentials.", "lab_check_and_known_error": "This kind missed its lab check for levels, sites and ionisation energies, and passed it for the type of doping. The levels were measured by tunnelling in Mo and W dichalcogenides on substrates, while these sheets are free, and are themselves uncertain by 0.1 to 0.35 eV. With spin–orbit shifts added, HSE06's one-electron levels missed 21 measured depths by 0.30 eV on average (14% of the gap, against a mark of 10%), mostly by being shallower, and ordered 87% of clearly different pairs rightly. Its charge transition levels missed 12 by 0.29 eV (15%), the screened hybrid's by 0.27 (14%), and both ordered only 55% rightly. HSE06 had the measured type of doping in 24 of 26 cases, and the site, shape or spin in 10 of 14, some of them measured on thicker crystals, and two hosts' ionisation energies missed by 3% on average. Before doubtful measurements were set aside those were 25 of 29, 10 of 15 and, for three hosts, 6%. No formation energy was checked against a measurement. In r²SCAN+rVV10, and mostly in Mo and W dichalcogenides, a cell about twice as large moved formation energies and levels by 0.02 eV on average (under 1% of the mean energy or gap), though a shallow carrier's can move by 0.2. In that functional VASP repeated 49 formation energies to 0.02 eV on average (0.7% of their mean size), and 99 levels to under 0.01 eV (0.3% of the gap). In 59 cases from across this kind, a search with three times the starts found an HSE06 state that was over 0.1 eV lower (4% of a typical gap) at 10 of 195 charges, by up to 0.85 eV, though at none in a Mo or W dichalcogenide.", "definitions": "A defect counts as named while its guests stay near their sites and no other atom leaves its own by most of a bond. Other defects of the same atoms, such as swaps, weren't searched in full. Charge transition levels are thermodynamic, between the lowest shapes and spins found at each charge, and include the weakly screened energy of charging a sheet in vacuum. Of the band gaps, only the screened hybrid's and G₀W₀'s have that energy too, so a level just beyond another method's edge (a negative depth) can be inside a free sheet's gap. The screened hybrid's depths can be a few tenths of an eV too large, as its gap is mostly wider than G₀W₀'s and lacks spin–orbit coupling. A substrate or a dielectric would narrow the gap, and make donors and acceptors shallower. A carrier spreads over the cell if its mean weight on the outer half of the atoms is over 60% of that on all. A charge that is only such a carrier isn't counted, and a method that doesn't hold a charge has no value for its levels. A defect that is positive at mid-gap acts as a donor, and one that is negative as an acceptor, while a neutral one may still be a deep trap. There two charges are given where a level lies within 0.1 eV, and a neutral defect's spread carrier counts as given up. The screening length is 2π times the in-plane polarisability. One-electron levels are Kohn–Sham eigenvalues above that method's valence band, aligned by the far atoms with no charge correction. They're among the ten bands on either side of the last filled one, less those that spread over the cell. Without spin or spin–orbit coupling each holds two electrons. HSE06's solid reservoirs have r²SCAN+rVV10's cells, which are scaled to its own minimum unless they hold layers, chains or molecules. In a limit that is rich in one of the host's elements, the monolayer sets the other's, and no further compound is considered. A method in which the monolayer is unstable against its elements has no such limits. Heights count from the bent sheet, and nearest atoms are in Å from the defect's middle, with z along the normal. Moments are Hirshfeld's. A small v is a vacancy.", "notes": ["The functionals differ over magnetic metals, and HSE06 suits them least, so formation energies from metallic Ni are less sure, though the levels don't rest on that. In HSE06, r²SCAN+rVV10 and rev-vdW-DF2 that metal has 0.9, 0.7 and 0.6 μB, and a cohesion of 3.4, 4.8 and 4.9 eV an atom.", "In HSE06 and r²SCAN+rVV10 neutral Ni_S is metastable, since the same atoms are lower as another defect, which is described at the end. No barrier between them was calculated, and no other neutral value is of that form.", "Ni_S(+1) has its Ni 0.02 Å from the site in r²SCAN+rVV10, from which rev-vdW-DF2 starts, against HSE06's 0.21.", "At the charge +2, HSE06 didn't hold a further hole at the defect, though a run held it with the same atoms as another defect."], "host_values": {"lattice_constants_Å": {"HSE06": [3.598], "r²SCAN+rVV10": [3.577], "rev-vdW-DF2": [3.61]}, "bonds_in_HSE06_Å": {"Ga–S": [2.33], "Ga–Ga": [2.46]}, "band_gap_eV": {"HSE06": 3.24, "screened hybrid": 4.29, "r²SCAN+rVV10": 2.81, "rev-vdW-DF2": 2.43, "r²SCAN+rVV10 with spin–orbit coupling": 2.8, "G₀W₀ from r²SCAN, on HSE06's structure": 4.25}, "valence_band_from_the_vacuum_eV": {"HSE06": -6.78, "screened hybrid": -7.34, "r²SCAN+rVV10": -6.49, "rev-vdW-DF2": -6.45, "r²SCAN+rVV10 with spin–orbit coupling": -6.49}, "static_screening_length_in_r²SCAN+rVV10_Å": 32.8, "carriers_trapped_by_the_perfect_sheet": {"about": "In the same cells and methods, the sheet with no defect was searched for a pair of holes or of electrons that traps itself, from joined atoms and broken bonds, and in HSE06 for a single carrier, from a few distortions. A positive depth means that they are lower trapped than in the band, and a negative one that the state is metastable. No barrier to trapping was calculated, and none of this was checked against a measurement.", "states": [{"carriers": "two electrons", "structure_in_HSE06": "Of the host's atoms, these have drawn together: Ga–Ga from 4.36 to 2.71 Å. Of the host's atoms, these have drawn apart: Ga–S from 2.33 to 3.26 Å and Ga–S from 2.33 to 3.27 Å.", "transition": "(0/-2)", "below_the_conduction_band_eV": {"HSE06": -0.64, "screened hybrid": -0.13, "r²SCAN+rVV10": -0.77}}, {"carriers": "a hole", "structure_in_HSE06": "No bond is made or broken. The largest moment is 0.12 μB, on Ga.", "transition": "(+1/0)", "above_the_valence_band_eV": {"HSE06": -0.27, "screened hybrid": 0.25}}, {"carriers": "two holes", "structure_in_HSE06": "Of the host's atoms, these have drawn apart: Ga–Ga from 2.46 to 4.32 Å.", "transition": "(+2/0)", "above_the_valence_band_eV": {"HSE06": -0.43, "screened hybrid": 0.01, "r²SCAN+rVV10": -0.83}}]}, "formation_energy_eV_per_formula_unit": {"HSE06": -1.55, "r²SCAN+rVV10": -1.46, "rev-vdW-DF2": -1.28}}, "formation_energy_when_neutral_eV": {"caution": "Some of these results are doubtful; see the notes after them.", "from fcc Ni and α-S": {"HSE06": 3.44, "r²SCAN+rVV10": 3.73, "rev-vdW-DF2": 3.2}, "on the two limits": "They are lower bounds, since a guest's own compounds with the host's elements may form first, which can raise them by several eV.", "Ga-rich, with Ni from fcc Ni": {"HSE06": 1.89, "r²SCAN+rVV10": 2.27, "rev-vdW-DF2": 1.92}, "S-rich, with Ni from fcc Ni": {"HSE06": 3.44, "r²SCAN+rVV10": 3.73, "rev-vdW-DF2": 3.2}, "notes_on_the_results": {"caution": ["At the charge 0 the same atoms were 1.1 eV lower as another defect, in HSE06, which isn't counted."]}}, "charge_with_the_Fermi_level_at_mid_gap": {"HSE06": "0", "screened hybrid": "0", "r²SCAN+rVV10": "0", "rev-vdW-DF2": "0"}, "charges_stable_within_the_gap": {"HSE06": [1, 0, -1], "screened hybrid": [1, 0, -1]}, "charge_transition_levels": [{"transition": "(+1/0)", "caution": "Some of these results are doubtful; see the notes after them.", "from_the_vacuum_eV": {"HSE06": -6.22, "screened hybrid": -6.41, "r²SCAN+rVV10": -6.71, "rev-vdW-DF2": -6.71, "r²SCAN+rVV10 with spin–orbit coupling": -6.71}, "above_the_valence_band_eV": {"HSE06": 0.55, "screened hybrid": 0.93, "r²SCAN+rVV10": -0.22, "rev-vdW-DF2": -0.26, "r²SCAN+rVV10 with spin–orbit coupling": -0.22}, "below_the_conduction_band_eV": {"HSE06": 2.68, "screened hybrid": 3.36, "r²SCAN+rVV10": 3.02, "rev-vdW-DF2": 2.69, "r²SCAN+rVV10 with spin–orbit coupling": 3.02}, "notes_on_the_results": {"caution": ["At the charge +1 the same atoms were 2.0 eV lower as another defect, in r²SCAN+rVV10's rough search, which isn't counted. At the charge 0 the same atoms were 1.1 eV lower as another defect, in HSE06, which isn't counted."]}}, {"transition": "(0/-1)", "caution": "Some of these results are doubtful; see the notes after them.", "from_the_vacuum_eV": {"HSE06": -4.08, "screened hybrid": -4.16, "r²SCAN+rVV10": -4.0, "rev-vdW-DF2": -4.15, "r²SCAN+rVV10 with spin–orbit coupling": -4.0}, "above_the_valence_band_eV": {"HSE06": 2.69, "screened hybrid": 3.17, "r²SCAN+rVV10": 2.49, "rev-vdW-DF2": 2.3, "r²SCAN+rVV10 with spin–orbit coupling": 2.49}, "below_the_conduction_band_eV": {"HSE06": 0.54, "screened hybrid": 1.12, "r²SCAN+rVV10": 0.31, "rev-vdW-DF2": 0.13, "r²SCAN+rVV10 with spin–orbit coupling": 0.31}, "notes_on_the_results": {"caution": ["At the charge 0 the same atoms were 1.1 eV lower as another defect, in HSE06, which isn't counted."]}}, {"transition": "(-1/-2)", "caution": "Some of these results are doubtful; see the notes after them.", "from_the_vacuum_eV": {"HSE06": -2.89, "screened hybrid": -2.97, "r²SCAN+rVV10": -2.85, "rev-vdW-DF2": -3.07, "r²SCAN+rVV10 with spin–orbit coupling": -2.85}, "above_the_valence_band_eV": {"HSE06": 3.89, "screened hybrid": 4.37, "r²SCAN+rVV10": 3.64, "rev-vdW-DF2": 3.38, "r²SCAN+rVV10 with spin–orbit coupling": 3.64}, "below_the_conduction_band_eV": {"HSE06": -0.65, "screened hybrid": -0.08, "r²SCAN+rVV10": -0.84, "rev-vdW-DF2": -0.95, "r²SCAN+rVV10 with spin–orbit coupling": -0.84}, "notes_on_the_results": {"caution": ["In HSE06 and the screened hybrid the perfect sheet's own level for trapped electrons is deeper than this one or within 0.2 eV of it, so in this step the defect holds them little better, if at all. At the charge -2 the same atoms were 0.3 eV lower as another defect, in r²SCAN+rVV10's rough search, which isn't counted."]}}], "agreement_of_the_methods": "HSE06, r²SCAN+rVV10 and rev-vdW-DF2 agree on the sign of the formation energy from the elements, and span 0.53 eV, or 14% of the largest. HSE06, screened hybrid, r²SCAN+rVV10 and rev-vdW-DF2 agree on its charge at mid-gap. From the vacuum, the 4 functionals' (+1/0) levels span 0.49 eV, or 15% of HSE06's gap. From the vacuum, the 4 functionals' (0/-1) levels span 0.16 eV, or 5% of HSE06's gap. From the vacuum, the 4 functionals' (-1/-2) levels span 0.22 eV, or 7% of HSE06's gap.", "states": [{"charge": 1, "method": "HSE06", "net_spin_μB": 1, "structure": "One Ni lies 0.21 Å outwards from a site of S, with 3 Ga at 2.52 Å.", "largest_moments_μB": ["Ni 1.04"], "Bader_charges_e": ["Ni -0.02"], "one_electron_levels_in_the_gap_eV": {"HSE06": ["2.24 (×2): up, empty, 52% on Ga, 28% on S, 20% on Ni", "2.93: up, empty, 45% on Ga, 29% on Ni, 26% on S", "2.27 (×2): down, empty, 51% on Ga, 27% on S, 21% on Ni", "2.47: down, empty, 77% on Ni, 15% on Ga, 8% on S", "3.10: down, empty, 46% on Ga, 28% on S, 26% on Ni"], "r²SCAN+rVV10 with spin–orbit coupling": ["0.23: empty", "1.82 (×2): empty", "1.86 (×2): empty", "2.64: empty", "2.72: empty"]}, "charge_correction_eV": 0.82, "nearest_atoms": ["Ni 0.00 0.00 2.43", "Ga 0.00 -2.13 1.08", "Ga 1.84 1.06 1.08", "Ga -1.85 1.07 1.08", "S 1.78 3.07 2.25", "S -1.77 -3.07 2.25", "S -1.78 3.07 2.25", "S 1.77 -3.07 2.25", "S 3.55 0.00 2.25", "S -3.55 0.00 2.25"], "next_states_found": [{"higher_by_eV": {"HSE06": 0.69}, "net_spin_μB": 1, "structure": "One Ni lies 0.13 Å outwards from a site of S, with 3 Ga at 2.35 Å."}]}, {"charge": 0, "method": "HSE06", "net_spin_μB": 0, "structure": "One Ni lies 0.23 Å outwards from a site of S, with 3 Ga at 2.33 Å.", "Bader_charges_e": ["Ni -0.27"], "one_electron_levels_in_the_gap_eV": {"HSE06": ["0.11: filled, 53% on S, 38% on Ga, 8% on Ni", "2.80 (×2): empty, 46% on Ga, 27% on Ni, 27% on S"], "r²SCAN+rVV10 with spin–orbit coupling": ["0.12 (×2): filled", "2.26 (×4): empty"]}, "nearest_atoms": ["Ni 0.00 0.00 2.47", "Ga 0.00 -1.92 1.15", "Ga 1.66 0.96 1.15", "Ga -1.66 0.96 1.14", "S -1.77 3.06 2.24", "S 1.77 -3.06 2.24", "S 3.54 0.00 2.25", "S -3.53 0.00 2.24", "S -1.76 -3.07 2.24", "S 1.77 3.06 2.24"], "next_states_found": [{"higher_by_eV": {"HSE06": 0.93}, "net_spin_μB": 2, "structure": "One Ni lies 0.16 Å outwards and 0.09 Å sideways from a site of S, with 3 Ga at 2.40 and 2.44 (×2) Å."}]}, {"charge": -1, "method": "HSE06", "net_spin_μB": 1, "structure": "One Ni lies 0.26 Å outwards from a site of S, with 3 Ga at 2.31 Å. Around a taken site of S, Ga–Ga has closed from 3.60 to 2.99 Å.", "largest_moments_μB": ["Ni 0.77", "Ga 0.05"], "Bader_charges_e": ["Ni -0.20"], "one_electron_levels_in_the_gap_eV": {"HSE06": ["0.05: up, filled, 64% on S, 35% on Ga", "0.12: up, filled, 64% on S, 35% on Ga", "0.29: up, filled, 52% on S, 39% on Ga, 10% on Ni", "1.88: up, filled, 50% on Ga, 28% on S, 21% on Ni", "3.12: up, empty, 50% on Ga, 30% on S, 20% on Ni", "0.04: down, filled, 64% on S, 35% on Ga", "0.14: down, filled, 58% on S, 35% on Ga, 7% on Ni", "0.30: down, filled, 51% on S, 39% on Ga, 10% on Ni", "0.72: down, filled, 41% on Ni, 39% on Ga, 21% on S"], "r²SCAN+rVV10 with spin–orbit coupling": ["0.04 (×4): filled", "0.10 (×2): filled", "0.13: filled", "0.18: filled", "0.24: filled", "0.35: filled", "0.41: filled", "0.47: filled", "0.51 (×2): filled", "1.94: filled", "2.64 (×2): empty", "2.79: empty"]}, "charge_correction_eV": 0.74, "nearest_atoms": ["Ni 0.00 0.00 2.59", "Ga -1.74 0.73 1.26", "Ga -0.25 -1.87 1.26", "Ga 1.71 0.99 1.38", "S -1.77 2.96 2.28", "S 1.68 -3.01 2.28"]}, {"charge": -2, "method": "HSE06", "net_spin_μB": 2, "structure": "One Ni lies 0.28 Å outwards from a site of S, with 3 Ga at 2.28 Å.", "largest_moments_μB": ["Ni 1.16", "Ga 0.10", "Ga 0.10", "Ga 0.10"], "Bader_charges_e": ["Ni -0.19"], "one_electron_levels_in_the_gap_eV": {"HSE06": ["0.04 (×2): up, filled, 63% on S, 37% on Ga", "0.19 (×2): up, filled, 63% on S, 36% on Ga", "0.47: up, filled, 50% on S, 39% on Ga, 11% on Ni", "2.31 (×2): up, filled, 50% on Ga, 29% on S, 21% on Ni", "0.04 (×2): down, filled, 63% on S, 36% on Ga", "0.17 (×2): down, filled, 63% on S, 34% on Ga", "0.57: down, filled, 46% on S, 41% on Ga, 13% on Ni", "0.94 (×2): down, filled, 48% on Ni, 35% on Ga, 17% on S"], "r²SCAN+rVV10 with spin–orbit coupling": ["0.04 (×4): filled", "0.18 (×5): filled", "0.39 (×2): filled", "0.47: filled", "0.65: filled", "0.74: filled", "0.85: filled", "0.90 (×2): filled", "0.93: filled", "2.32 (×2): filled"]}, "charge_correction_eV": 3.06, "nearest_atoms": ["Ni 0.00 0.00 2.71", "Ga -1.67 0.96 1.49", "Ga 1.66 0.96 1.48", "Ga 0.00 -1.92 1.48", "S 1.84 3.22 2.39", "S -1.87 -3.20 2.39", "S 1.87 -3.20 2.39", "S 3.70 -0.01 2.39", "S -1.84 3.22 2.39", "S -3.71 -0.02 2.39"], "next_states_found": [{"higher_by_eV": {"HSE06": 0.19}, "net_spin_μB": 0, "structure": "One Ni lies 0.22 Å outwards and 0.24 Å sideways from a site of S, with 3 Ga at 2.22 and 2.25 (×2) Å. Around a taken site of S, Ga–Ga has closed from 3.60 to 2.97 Å and Ga–Ga has closed from 3.60 to 3.00 Å."}]}], "lowest_neutral_shapes_of_the_search": [{"method": "r²SCAN+rVV10, roughly, in the small cell", "above_the_lowest_eV": 0.0, "net_spin_μB": 0, "structure": "One Ni lies 0.19 Å outwards from a site of S, with 3 Ga at 2.31 Å."}, {"method": "r²SCAN+rVV10, roughly, in the small cell", "above_the_lowest_eV": 1.33, "net_spin_μB": 2, "structure": "One Ni lies 0.15 Å inwards and 0.13 Å sideways from a site of S, with 3 Ga at 2.33 Å."}], "the_same_neutral_atoms_as_another_defect": {"lower_by_eV": {"HSE06": 1.11, "r²SCAN+rVV10": 1.21}, "method": "HSE06", "net_spin_μB": 0, "structure": "One Ni lies 2.06 Å inwards from a site of S, with 6 Ga at 2.23 (×3) and 2.42 (×3) Å."}, "run_times": ["r²SCAN+rVV10 single point in our DFT code (48 atoms): 14 s on 4 vCPUs (AMD EPYC).", "r²SCAN+rVV10 rough relaxations of the search, up to eight in turn, in our DFT code, 19 runs (48 atoms): 56 to 2,852 s each on 4 vCPUs (AMD EPYC 9755).", "relaxations with a learned potential, and not DFT (48 atoms): 7 s on one shared H100.", "r²SCAN+rVV10 single point in our DFT code, 6 runs (144 atoms): 38 to 220 s each on 16 vCPUs (AMD EPYC, AMD EPYC 9755).", "r²SCAN+rVV10 relaxation in our DFT code, 9 runs (144 atoms): 122 to 447 s each on 16 vCPUs (AMD EPYC 9755).", "HSE06 single point in our DFT code (144 atoms): 14 s on one H200.", "HSE06 relaxation in our DFT code, 16 runs (144 atoms): 12 to 37 s each on one H100.", "r²SCAN+rVV10 search for a lower electronic state in our DFT code, 7 runs (144 atoms): 423 to 1,400 s each on 16 vCPUs (AMD EPYC 9755).", "HSE06 search for a lower electronic state in our DFT code, 7 runs (144 atoms): 49 to 300 s each on one H100.", "screened hybrid single point in our DFT code (144 atoms): 35 s on one H200.", "screened hybrid single point with a search for a lower electronic state in our DFT code, 4 runs (144 atoms): 51 to 166 s each on one H100.", "rev-vdW-DF2 single point in our DFT code (144 atoms): 43 s on 16 vCPUs (AMD EPYC).", "rev-vdW-DF2 relaxation with a search for a lower electronic state in our DFT code, 4 runs (144 atoms): 130 to 543 s each on 16 vCPUs (AMD EPYC 9755).", "r²SCAN+rVV10 spin–orbit single point in our DFT code (144 atoms): 12 s on one H200.", "r²SCAN+rVV10 spin–orbit single point with a search for a lower electronic state in our DFT code, 4 runs (144 atoms): 21 to 50 s each on one H100."]}